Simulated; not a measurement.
{"formula": "C32H22F10N2O6", "space_group": "P-1", "property": "point defect", "of": {"defect": "Cl on F's site", "site": ["F", "2i", 0.2607, 0.7415, 0.5616]}, "method": {"name": "HSE06 supercell at one k-point, with the atoms held where r²SCAN+rVV10 left them after a search in PBEsol, and corrected for its size", "program": "VASP 6.6.1, with our DFT code for the band gap and the permittivities, and pydefect 0.10.1 for the correction"}, "notes": ["VASP then ran HSE06 on one of the defect's structures and on the perfect cell, with the atoms held. Those are the states that were stable in r²SCAN or might become so, and the hybrid hasn't tested any other charge. The valence-band top is the perfect cell's highest level, moved by r²SCAN's step from its k-point to the true top, and the gap of 3.5 eV is HSE06's by our DFT code.", "An electron that might trap itself beside it wasn't sought. Only the nearest neighbours are listed, so longer bonds may be left out.", "The remaining notes are on the crystal's structure and ground state.", "In a crystal of molecules, the gap in r²SCAN+rVV10 was typically 35 to 45% narrower than by G₀W₀ in our tests."], "caution": "Some of these results are doubtful; see the notes after them.", "values": {"host_band_gap_eV": 3.54, "stable_charges": [0], "transition_levels": []}, "structure": {"cell": {"a": 6.754, "b": 8.223, "c": 13.273, "alpha": 91.39, "beta": 106.18, "gamma": 90.93}, "sites": [["C", "2i", 0.0173, 0.0225, 0.058], ["C", "2i", 0.1556, 0.247, 0.1858], ["C", "2i", 0.1639, 0.1621, 0.2767], ["C", "2i", 0.2057, 0.4133, 0.1925], ["C", "2i", 0.2201, 0.2439, 0.374], ["C", "2i", 0.2364, 0.1508, 0.4716], ["C", "2i", 0.2378, 0.4296, 0.8673], ["C", "2i", 0.2594, 0.4963, 0.2893], ["C", "2i", 0.2653, 0.4104, 0.3795], ["C", "2i", 0.2574, 0.5908, 0.71], ["C", "2i", 0.2859, 0.5798, 0.8182], ["C", "2i", 0.3129, 0.6747, 0.296], ["C", "2i", 0.2942, 0.7344, 0.6652], ["C", "2i", 0.3547, 0.7216, 0.8796], ["C", "2i", 0.3646, 0.8714, 0.7282], ["C", "2i", 0.3961, 0.8647, 0.8357], ["H", "2i", 0.1226, 0.2407, 0.0254], ["H", "2i", 0.1276, 0.0334, 0.272], ["H", "2i", 0.1474, 0.0365, 0.4544], ["H", "2i", 0.184, 0.2215, 0.5295], ["H", "2i", 0.1988, 0.4778, 0.1215], ["H", "2i", 0.1786, 0.207, 0.8428], ["H", "2i", 0.2481, 0.7323, 0.2212], ["H", "2i", 0.2567, 0.7367, 0.356], ["H", "2i", 0.3041, 0.4747, 0.4552], ["H", "2i", 0.3969, 0.1208, 0.5085], ["H", "2i", 0.48, 0.6947, 0.317], ["O", "2i", 0.0287, 0.0744, 0.8822], ["O", "2i", 0.207, 0.4294, 0.9535], ["O", "2i", 0.2301, 0.2968, 0.808], ["N", "2i", 0.1005, 0.1719, 0.085], ["F", "2i", 0.1888, 0.4654, 0.6436], ["F", "2i", 0.2607, 0.7415, 0.5616], ["F", "2i", 0.3851, 0.7245, 0.9829], ["F", "2i", 0.4016, 0.0092, 0.6864], ["F", "2i", 0.4688, 0.9965, 0.8954]], "relaxed_in": "r²SCAN+rVV10", "starting_structure": "a measured one from the Crystallography Open Database"}, "ground_state": {"method": "r²SCAN+rVV10", "program": "our DFT code", "energy_above_hull_meV_per_atom": 299, "magnetic_order": "none"}, "notes_on_the_results": {"notes": ["Charges from +2 to −2 were calculated, in a supercell of 144 atoms whose images lie 10.6 Å apart. There, at one mean-value k-point, away from Γ, VASP relaxed 16 defect structures with PBEsol, and then, with r²SCAN+rVV10, the best at each charge that the defect held. A relaxation stops, often at its first step in the second functional, once it is predicted to gain under 4 meV more in the first or 8 meV in the second, and that gain is counted. One that runs out of steps may have up to 50 meV left. The size correction (after Kumagai and Oba) uses a static permittivity of 2.4 to 3.6 by axis. Of three sites it is on the one that is lowest at a charge of 0, by 0.11 and 0.12 eV in PBEsol. Its other charges were started only there, and on another site its levels may differ. Of the five sites that F has, only three were calculated.", "The defect is neutral at every Fermi level, with no level found in the gap. No positive state was found to be stable in the gap. No negative state was found to be stable in the gap.", "Counting from the valence-band top, the study from r²SCAN+rVV10's energies, in the same gap, has no level in the gap.", "At a charge of 0, it has 1 C at 1.69 Å, where F had 1 C at 1.33 Å, and lies 0.3 Å off the site.", "HSE06 often makes so wide a gap too narrow, by a few tenths of an eV or, in the widest, by over 2 eV, so levels may lie further from one edge or both than is given, and one just inside the true gap may be missed.", "The remaining notes are on the crystal's structure and ground state.", "Its volume ends 6% smaller than in the measured structure from which it began. The calculation leaves out thermal and zero-point expansion."], "on_the_method": {"known_error": "This sort of defect wasn't checked systematically, but donors' levels deeper than 0.1 eV were 0.3 eV from measured ones on average, and anion vacancies' 0.5 eV."}}, "run_times": {"this_property": ["Our DFT code, r²SCAN single point, 2 runs (72 atoms): 9 s (18 k-points) and 39 s (72 k-points) on 16 vCPUs (Intel Xeon).", "Our DFT code, r²SCAN single point with band energies, 4 runs (72 atoms): from 25 s (18 k-points, bands at 45 k-points) to 77 s (18 k-points, bands at 95 k-points) on 16 vCPUs (Intel Xeon), summing to 3.1 min.", "Our DFT code, HSE06 single point with band energies (72 atoms, 12 k-points, bands at 2 k-points): 4.4 min on 32 vCPUs (Intel Xeon).", "Our DFT code, r²SCAN DFPT Γ-point phonons, permittivity and Born charges with their ground state (72 atoms, 24 k-points, further k-points of its own for the field's response): 5.8 min on 16 vCPUs (Intel Xeon).", "pydefect, finite-size charge corrections, 11 runs: 2 to 3 s each on 4 vCPUs (AMD EPYC), summing to 23 s.", "Its runs, timed or not, include those on the perfect crystal, and the semilocal search for the defect's structures."]}}